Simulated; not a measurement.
{"fragment": "SiH3SiHSiH3", "formula": "Si3H7", "covered_by": "CO*, 9 in the cell, or 7.8 a nm²", "face": "NiSi₂(111)", "about": "Part of a network of reactions for the thermal atomic layer deposition of NiSi2 on itself. The slab was cut from the crystal at rev-vdW-DF2's lattice (a = 5.437 Å), and is 10.9 Å thick, with its lowest 50% of atoms held and Si outermost. In rev-vdW-DF2 it had the lowest surface energy of 18 endings of 9 low-index faces that aren't polar, each in its smallest cell, at chemical potentials midway between those of the film's equilibria with its two neighbouring solids. In rev-vdW-DF2's tests of this slab with Cl, CO and an adatom, a finer k-mesh than the energies' moved an energy of adsorption by up to 0.02 eV (2.5%), a wider cell (where the site was the same) by 0.009 eV (1.1%), and more held layers by 0.01 eV (1.2%), where the percentages are of those energies' mean size.", "method": "Plane-wave PAW DFT in our DFT code. rev-vdW-DF2 made the structures and vibrations, from starts that learned potentials proposed, and r²SCAN+rVV10, optB88-vdW and RPBE are single points on those structures. optB88-vdW is close kin to rev-vdW-DF2, so their agreement shows little. RPBE has no dispersion, so it binds large fragments too weakly, to the slab and to each other. A star marks what is adsorbed. Energies are electronic, with no zero-point energy unless they say so. PET-MAD ran with D3 dispersion. The slab is Ni36Si72, with its lowest 54 atoms held, in a cell of 1.15 nm² by 30 Å, with a dipole correction. Its k-mesh is 2×2 shifted for structures and 3×3 shifted for energies, which are extrapolated from a Gaussian smearing of 0.2 eV. Each energy had a search for lower electronic states. rev-vdW-DF2's also tested for a magnet, and the other methods have spin only where it found one. In a bond or a structure the slab's atoms are marked (s) and the layer's (l), and z is from the slab's highest atom under the layer alone. Atoms count as bonded within 1.22 times the sum of their covalent radii plus 0.1 Å, and hollows of different stacking aren't told apart. Wavenumbers are with the slab held still, so by the reduced mass the stretch of a bond to one of its atoms is too low, by up to about half where that atom is much the lighter. The layer is held still too, so the stretch of a heavy atom's bond to one of its light atoms can be several times too low. The layer's copies are spectators, and whatever the equation names is added to them. Every structure has that same count, which stay whole on the slab but are arranged anew, and its energy is taken against the layer alone, as its own search arranged it, which needn't be the lowest way. What is added can squeeze the spectators into the rest of a small cell, which can cost more than on a wide face at this coverage. Only a metal atom that is added, bare or in a complex, may bond to spectators, and not if one of its ligands is their like. Any other bond to one counts as another species, and so as another step. Whether such a layer would form, or last at a process's temperature, isn't tested here.", "the_layer_alone_in_rev-vdW-DF2": {"copies_by_their_bonds": {"C to 1 Si": 5, "C to 1 Ni and 1 Si": 4}}, "known_errors": ["Against 9 binding energies of H, O and small molecules on Ru, Rh and Ir, derived from measurements, the mean absolute error was 0.33 eV (29% of the mean size) in rev-vdW-DF2, 0.49 (43%) in r²SCAN+rVV10, 0.33 (29%) in optB88-vdW and 0.29 (25%) in RPBE. In rev-vdW-DF2, all of them were too strong. RPBE's error is mostly that of NH₃ and two alkanes, which it binds too weakly or not at all. In rev-vdW-DF2, 7 differences between them of over 0.2 eV (0.61 on average) were 25% off, and 100% had the right sign. So rev-vdW-DF2 missed our pass mark (0.2 eV and 25%, with differences under 50% off and 85% right in sign). Trends between faces are barely tested. No measured case had a halogen, a precursor or a large ligand, or was on Mo or a compound.", "That check is of clean faces. Among spectators only two values were checked, water's binding among O on Ru and CO's barrier to burning among O on Rh (with 0.44 of a layer, against the measured 0.5), and the mean absolute error was 0.18 eV (20% of the mean size) in rev-vdW-DF2, 0.33 (37%) in r²SCAN+rVV10, 0.18 (21%) in optB88-vdW and 0.27 (30%) in RPBE. These are too few for a pass.", "A lower arrangement may exist. A fragment that is no step's reactant has seldom had such a start.", "Of 161 random states and tops on covered faces, a search twice as long from another seed found one lower by over 0.1 eV for 29 (18%), by 1.12 eV at most, and only a higher one for 25. It found one for 1 of the 2 that had none.", "In 14 random cases with no spin in the narrower cells, VASP's r²SCAN+rVV10 gave the saddles' heights over their two ends within 0.008 eV of this program's on average (1.0% of their mean size), and 0.04 eV at worst."], "search": "The learned potential PET-MAD relaxed 121 starts, and then 64 changes to the lowest. Some were set aside, as two spectators came within bonding distance (67 starts); it bonded to a spectator (12 starts); a spectator rose out of contact with the slab (5 starts). Another learned potential relaxed the lowest again. DFT relaxed 4 of the proposed structures.", "reaction": "3 SiH4(g) → SiH3SiHSiH3* + 2.5 H2(g)", "its_energy_eV": {"covered": {"rev-vdW-DF2": -0.83, "r²SCAN+rVV10": -0.8, "optB88-vdW": -1.02, "RPBE": 0.76, "range": "1.78 eV, 209% of their mean size (0.22 eV without RPBE)", "signs": "differ, but only by RPBE's"}, "clean": {"rev-vdW-DF2": -0.85, "r²SCAN+rVV10": -0.9, "optB88-vdW": -0.89, "RPBE": -0.02}}, "rise_from_the_clean_face_eV": {"rev-vdW-DF2": 0.03, "r²SCAN+rVV10": 0.09, "optB88-vdW": -0.13, "RPBE": 0.78, "range": "0.91 eV, 353% of their mean size (0.22 eV without RPBE)", "signs": "differ"}, "in_rev-vdW-DF2": {"bonded": "Si to 1 Si", "bonded_on_the_clean_face": "Si to 1 Si", "bonds_to_the_slab_Å": {"Si5–Si(s)": [2.38]}, "own_bonds_Å": {"Si1–H2": 1.49, "Si1–H3": 1.49, "Si1–H4": 1.49, "Si1–Si5": 2.36, "Si5–H6": 1.5, "Si5–Si7": 2.36, "Si7–H8": 1.49, "Si7–H9": 1.5, "Si7–H10": 1.5}, "bader_charge_e": 0.17, "bader_charges_e": {"Si1": 2.02, "Si5": 0.62, "Si7": 1.97}, "work_function_eV": {"the_layer_alone": 5.31, "with_it": 5.2}, "wavenumbers_cm-1": "69 81 90 102 107 145 158 209 233 392 423 451 482 493 528 623 669 820 842 894 900 904 923 2123 2141 2155 2166 2172 2175 2187", "to_the_nearest_spectators_Å": ["H6–C(l) 2.64", "H4–O(l) 2.67", "H8–O(l) 2.67"], "structure_Å": "Si1 0.00 0.00 3.42; H2 -0.43 -0.90 4.52; H3 0.55 1.27 3.98; H4 -1.18 0.33 2.56; Si5 1.69 -1.05 2.15; H6 2.93 -0.27 2.45; Si7 2.08 -3.20 3.05; H8 0.98 -4.14 2.69; H9 3.37 -3.78 2.57; H10 2.13 -3.05 4.54; Si(s) 1.50 -0.98 -0.22; C(l) 4.78 1.45 1.70; O(l) -3.72 -0.24 1.98; O(l) -0.97 -5.79 1.89"}, "doubts": ["Some of these results are doubtful; see the notes after them."], "notes_on_the_results": {"doubts": ["SiH3SiHSiH3*, with the layer, moves an atom of the slab by about 0.81 Å, so it doesn't simply lie on the face as that was cut.", "In rev-vdW-DF2 1 of 4 starts of SiH3SiHSiH3* didn't stay as they were. The lowest of those bonded to a spectator, or changed or pushed off one, 0.39 eV below the given state, which may be short-lived.", "The layer itself may not last. In rev-vdW-DF2 a structure of it in which two copies came within bonding distance lay 0.56 eV lower, and was set aside."]}, "run_times": ["a search for a fragment's layers with the learned potential PET-MAD (144 atoms): 4,482 s on 16 vCPUs (AMD EPYC).", "anneals by molecular dynamics, and relaxations with a learned potential, and not DFT (126 atoms): 130 s on one shared H100.", "relaxations with a learned potential, and not DFT, 2 runs (126 to 136 atoms): 2 s each on one shared H100.", "rev-vdW-DF2 relaxation of a slab in our DFT code, 9 runs (126 to 136 atoms): 179 to 413 s each on 16 vCPUs (AMD EPYC, Intel Xeon).", "rev-vdW-DF2 single point on a slab in our DFT code, with a search for lower electronic states, 4 runs (126 to 136 atoms): 54 to 514 s each on 16 vCPUs (AMD EPYC, Intel Xeon).", "a search for a fragment's poses with the learned potential PET-MAD (118 atoms): 644 s on 16 vCPUs (AMD EPYC).", "a search for a fragment's poses among spectators with the learned potential PET-MAD (136 atoms): 1,233 s on 16 vCPUs (AMD EPYC).", "r²SCAN+rVV10 single point on a slab in our DFT code, with a search for lower electronic states, 2 runs (126 to 136 atoms): 183 to 482 s each on 16 vCPUs (AMD EPYC, Intel Xeon).", "optB88-vdW single point on a slab in our DFT code, with a search for lower electronic states, 2 runs (126 to 136 atoms): 103 to 225 s each on 16 vCPUs (Intel Xeon).", "RPBE single point on a slab in our DFT code, with a search for lower electronic states, 2 runs (126 to 136 atoms): 76 to 95 s each on 16 vCPUs (AMD EPYC).", "rev-vdW-DF2 force constants of an adsorbate by finite differences in our DFT code, 2 runs (136 atoms): 462 to 584 s each on 16 vCPUs (AMD EPYC)."]}